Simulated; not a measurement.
{"formula": "CrTiGeO6", "space_group": "P4_2nm", "property": "band gap", "method": {"name": "HSE06, without phonons or spin–orbit coupling", "program": "dft", "known_error": "In our tests on 44 magnetic insulators of 3d metals, HSE06 missed the measured gap, mostly an edge of absorption, by 0.7 eV on average, and was usually too wide."}, "notes": ["Whether the gap is direct is judged in the zone of the magnetic cell, which is twice as large as the crystal's primitive cell and folds its bands.", "The remaining notes are on the crystal's structure and ground state.", "r²SCAN+U can choose the wrong magnetic order, or give one to a crystal that really has none."], "structure": {"cell": {"a": 4.471, "c": 8.789}, "sites": [["Cr", "2a", 0, 0, 0], ["Ti", "2a", 0, 0, 0.3283], ["Ge", "2a", 0, 0, 0.6669], ["O", "4c", 0.1911, 0.1911, 0.8318], ["O", "4c", 0.199, 0.199, 0.5049], ["O", "4c", 0.2011, 0.2011, 0.1658]], "relaxed_in": "r²SCAN+U (U = 1 eV on Cr and 1.4 eV on Ti)", "starting_structure": "a calculated one from the Alexandria database"}, "values": {"band_gap_eV": 1.9, "gap_type": "indirect", "least_direct_gap_eV": 2.06, "sizes_of_the_largest_moments_within_atomic_spheres_μB": {"Cr": 1.73}}, "ground_state": {"method": "r²SCAN+U", "program": "dft", "energy_above_hull_meV_per_atom": 49, "band_gap_eV": 0.66, "magnetic_order": "antiferromagnetic"}, "run_times": {"this_property": ["HSE06 single point with band energies (36 atoms, 32 k-points, bands at 5 k-points, spin-polarised): 3.3 min on 16 vCPUs (AMD EPYC)."]}}